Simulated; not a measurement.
{"molecule": "Mo(OH)2", "what": "How dihydroxomolybdenum ionises, takes up an electron and breaks into ions, in the gas", "formula": "H2MoO2", "ligands": {"OH": "hydroxo"}, "about": "Each species is calculated as one molecule in vacuum, in its lowest form found. Molecules are chosen to fill series, and some have never been made.", "series": ["The ions of M(OH)2, in the gas", "The ions of Mo(OH)X, in the gas", "The ions of MoX2, in the gas", "The ions of MoOₙ(OH)2, in the gas", "The ions of Mo(NtBu)ₙ(OH)2, in the gas", "The ions of MoCpₙ(OH)2, in the gas", "The ions of MoCp₂₋ₙ(OH)ₙ, in the gas", "The ions of MoF₂₋ₙ(OH)ₙ, in the gas", "The ions of MoCl₂₋ₙ(OH)ₙ, in the gas", "The ions of Mo(OH)ₙ, in the gas", "Ions by the loss of OH from M(OH)2, in the gas", "Ions by the loss of OH from Mo(OH)X, in the gas", "Ions by the loss of X from Mo(OH)X, in the gas", "Ions by the loss of X from MoX2, in the gas", "Ions by the loss of OH from MoOₙ(OH)2, in the gas", "Ions by the loss of OH from Mo(NtBu)ₙ(OH)2, in the gas", "Ions by the loss of OH from MoCpₙ(OH)2, in the gas", "Ions by the loss of OH from Mo(OH)ₙ, in the gas"], "method": {"program": "PySCF 2.15.1, with density fitting. Our own code converges most of its orbitals, by direct minimisation, moves the atoms, and does some of its sums in a faster order.", "structures": "Relaxed in ωB97X-D3(BJ) and def2-TZVP (def2-SVP on C and H past 12 atoms), with core potentials beyond Kr, and with diffuse s and p functions for an anion. Differences of its forces gave the harmonic vibrations. Hirshfeld's charges and spins rest on spherical, spin-restricted Hartree–Fock atoms in their ground configurations, with fractional fillings.", "search": "A neutral's shapes, conformers and spins were searched with the learned potential OrbMol-v2, and then with DFT. Each ion was relaxed in its likely spins, first in def2-SVP, from the neutral's structure, from forms that the potential proposed and, with up to 8 atoms, from stretched and bent ones. It's the lowest form that any start reached, even if its bonds changed. Other isomers weren't searched for, and may lie lower.", "energies": "Differences of single points on those structures, with all electrons and scalar relativity (X2C), in x2c-TZVPPall with diffuse s, p and d functions (on H, x2c-TZVPall with a diffuse s). Each electronic state is the lowest found in ωB97X-D3(BJ), and the other methods start from it. Open shells are unrestricted, and so is a singlet where that was found to lower it. The main method is ωB97M-V, whose VV10 term is added after convergence, and B2GP-PLYP is a double hybrid. Each species has the spin that is lowest in ωB97M-V, unless all three other functionals put another lower. PBE0, and r²SCAN more so, tend to spread a hole or an extra electron too widely, which makes such ions too stable. An anion counts only if it holds its electron, in ωB97M-V and at its own structure, since the energy of one that doesn't depends on the basis.", "CCSD(T)": "On BHandHLYP's determinant of the same state, in x2c-QZVPPall with diffuse s to f functions (on H, x2c-TZVPPall with diffuse s and p). The empty orbitals are cut to the natural ones with fillings over about 10⁻⁴, and MP2 adds the rest. The valence is correlated, with the outer core of groups 1 to 12 and the filled d shell of groups 13 and 14. It isn't extrapolated to a complete basis.", "shared_terms": "Every method's value includes the same spin–orbit shift, from two-component X2C with Boettger's screening, in a split-valence basis, with 30% exact and 70% non-collinear Slater exchange, whose spin part is scaled where a transition metal's spin would otherwise change. In tests that scaling itself lowered a state by up to 0.14 eV (2% of an ionisation energy), and which states had it isn't recorded. The shift can also miss much of a degenerate level's lowering, which matters most in small radicals of heavy metals. Adiabatic values and thresholds are for 0 K, with the same unscaled zero-point energies. Vertical ones have none. An affinity is positive where the anion lies below the neutral.", "neutrals_whose_search_was_refined_in_PBE0-D3(BJ)_in_dft": ["OH"]}, "checks_against_measurements": ["On 24 measured vertical ionisation energies of transition metals' compounds (d⁰ and d¹⁰ halides and oxides, metallocenes and two carbonyls), ωB97M-V is off by a mean of 0.22 eV (2.3%), which passes the limit of 5% that was set beforehand, as do its trends. It had no case like this one, so this counts as unchecked.", "On 23 measured adiabatic ionisation energies of transition metals' compounds (small oxides, carbonyls, Cp compounds and three monofluorides), ωB97M-V is off by a mean of 0.22 eV (2.9%), which passes the limit of 5% that was set beforehand, as do its trends. It had no case like this one, so this counts as unchecked.", "On 36 measured adiabatic electron affinities of transition metals' compounds (mostly oxides and carbonyls, with only two halides), ωB97M-V is off by a mean of 0.20 eV (9.8%), which passes the limit of 12% that was set beforehand, as do its trends. It had no case like this one, so this counts as unchecked.", "On 14 measured vertical detachment energies (two thirds of them of metal halides' closed-shell anions), ωB97M-V is off by a mean of 0.13 eV (2.7%), but that is too few to judge. It gave no value for 1 more. Its mean signed error is -2.0%, and its largest is 0.22 eV. Its differences between related molecules are 17% off, and 5 of the 5 that are clearly not zero have the right sign. The other methods' mean errors are PBE0-D3(BJ) 11.1% on 14, r²SCAN-D4 15.0% on 14, B2GP-PLYP-D3(BJ) 5.4% on 14, CCSD(T) 1.2% on 14.", "On 16 measured thresholds of dissociative ionisation (of halomethanes, three hydrides and three carbonyls), ωB97M-V is off by a mean of 0.25 eV (2.1%), which passes the limit of 3% that was set beforehand, as do its trends. It had no case like this one, so this counts as unchecked.", "Vertical affinities and the other thresholds have no check of their own."], "check_of_the_search": "120 of these molecules, of up to 25 atoms, were drawn at random and calculated again from other starts, with twice the search. Of 63 main-group ones, 59 kept their ionisation energies and adiabatic affinity within 0.05 eV (about 0.5% of an ionisation energy), and in 1 a value changed by over 0.2 eV or only one search found the ion. Of 57 with a transition metal, 54 kept their ionisation energies and adiabatic affinity within 0.05 eV (about 0.5% of an ionisation energy), and in none a value changed by over 0.2 eV or only one search found the ion.", "check_in_a_second_code": "Psi4 1.11 repeated ωB97M-V's single points for 56 small molecules drawn at random, from its own first guess and with no search for the electronic state. Of 99 adiabatic ionisation energies and affinities, 88 agree within 0.02 eV (about 0.2% of an ionisation energy, or 1% of an affinity), and 9 differ by over 0.1 eV. In 8 of those Psi4's total energies are the higher, as they would be if it stopped in a higher state. The median difference is 0.3 meV. ", "doubts": ["Some of these results are doubtful; see the notes after them."], "ionisation": {"vertical_ionisation_energy": {"eV": {"ωB97M-V": 7.82, "PBE0-D3(BJ)": 7.92, "r²SCAN-D4": 7.99, "B2GP-PLYP-D3(BJ)": 7.87, "CCSD(T)": 7.98}, "agreement": "They agree on its sign, and span 0.17 eV (2% of ωB97M-V's).", "of_which_eV": {"spin–orbit": -0.03}}, "adiabatic_ionisation_energy": {"eV": {"ωB97M-V": 7.06, "PBE0-D3(BJ)": 7.08, "r²SCAN-D4": 7.02, "B2GP-PLYP-D3(BJ)": 6.96, "CCSD(T)": 7.02}, "agreement": "They agree on its sign, and span 0.12 eV (2% of ωB97M-V's).", "of_which_eV": {"zero-point": 0.03, "spin–orbit": 0.0}}, "the_ion's_relaxation_from_the_neutral's_structure_in_ωB97M-V_eV": -0.81, "the_orbital_that_is_emptied_in_ωB97M-V": {"percent_on": {"Mo 5s": 46, "Mo 4d": 38, "O 2p": 9, "beyond the free atoms' filled and partly filled shells": 7}, "rms_radius_Å": 1.6, "without_that_electron_it_is_a": "quartet"}}, "attachment": {"vertical_electron_affinity": {"eV": {"ωB97M-V": 0.69, "PBE0-D3(BJ)": 0.48, "r²SCAN-D4": 0.43, "B2GP-PLYP-D3(BJ)": 0.56, "CCSD(T)": 0.7}, "agreement": "They agree on its sign, and span 0.27 eV (39% of ωB97M-V's).", "of_which_eV": {"spin–orbit": 0.0}}, "adiabatic_electron_affinity": {"eV": {"ωB97M-V": 0.84, "PBE0-D3(BJ)": 0.59, "r²SCAN-D4": 0.52, "B2GP-PLYP-D3(BJ)": 0.72, "CCSD(T)": 0.87}, "agreement": "They agree on its sign, and span 0.35 eV (42% of ωB97M-V's).", "of_which_eV": {"zero-point": 0.02, "spin–orbit": 0.0}}, "anion's_vertical_detachment_energy": {"eV": {"ωB97M-V": 0.94, "PBE0-D3(BJ)": 0.67, "r²SCAN-D4": 0.6, "B2GP-PLYP-D3(BJ)": 0.8, "CCSD(T)": 0.92}, "agreement": "They agree on its sign, and span 0.34 eV (36% of ωB97M-V's).", "of_which_eV": {"spin–orbit": 0.0}}, "the_ion's_relaxation_from_the_neutral's_structure_in_ωB97M-V_eV": -0.12, "the_extra_electron's_orbital_in_the_relaxed_anion_in_ωB97M-V": {"percent_on": {"Mo 5s": 71, "Mo 4d": 22, "beyond the free atoms' filled and partly filled shells": 4}, "rms_radius_Å": 2.4, "without_that_electron_it_is_a": "quintet"}}, "breaking": {"a_threshold_is": "The least energy that an electron has to bring, for two parts at rest in their lowest forms. An ion can appear later than that, since no barrier or rate of breaking is calculated, and attachment happens only at the molecule's resonances, which aren't calculated either. A negative threshold means that the step gives out energy. To break a bond into neutrals or an ion pair, an electron usually has to excite the molecule first, which can take several eV more than the energy given. Only the breaks that are listed were calculated, and another, such as one within a ligand or the loss of H2 or HX, may need less.", "breaks": [{"parts": [{"species": "Mo(OH)", "name": "hydroxomolybdenum", "spins": {"Mo(OH)": "sextet", "Mo(OH)⁺": "quintet", "Mo(OH)⁻": "quintet"}, "in_ωB97M-V_eV": {"adiabatic ionisation energy": 7.39, "adiabatic electron affinity": 0.74}}, {"species": "OH", "name": "hydroxyl radical", "spins": {"OH": "doublet", "OH⁺": "triplet", "OH⁻": "singlet"}, "in_ωB97M-V_eV": {"adiabatic ionisation energy": 12.98, "adiabatic electron affinity": 1.7}}], "thresholds": [{"bond dissociation energy at 0 K": "Mo(OH)2 → Mo(OH) + OH", "eV": {"ωB97M-V": 4.27, "PBE0-D3(BJ)": 4.16, "r²SCAN-D4": 4.19, "B2GP-PLYP-D3(BJ)": 4.33, "CCSD(T)": 4.33}, "agreement": "They agree on its sign, and span 0.17 eV (4% of ωB97M-V's).", "of_which_eV": {"zero-point": -0.15, "spin–orbit": 0.0}}, {"dissociative ionisation": "e⁻ + Mo(OH)2 → Mo(OH)⁺ + OH + 2 e⁻", "eV": {"ωB97M-V": 11.66, "PBE0-D3(BJ)": 11.73, "r²SCAN-D4": 11.95, "B2GP-PLYP-D3(BJ)": 11.79, "CCSD(T)": 11.91}, "agreement": "They agree on its sign, and span 0.29 eV (2% of ωB97M-V's).", "of_which_eV": {"zero-point": -0.15, "spin–orbit": -0.01}, "dissociation_energy_of_Mo(OH)2⁺_into_these_in_ωB97M-V_eV": 4.6}, {"dissociative ionisation": "e⁻ + Mo(OH)2 → Mo(OH) + OH⁺ + 2 e⁻", "eV": {"ωB97M-V": 17.24, "PBE0-D3(BJ)": 17.11, "r²SCAN-D4": 17.19, "B2GP-PLYP-D3(BJ)": 17.26, "CCSD(T)": 17.26}, "agreement": "They agree on its sign, and span 0.15 eV (1% of ωB97M-V's).", "of_which_eV": {"zero-point": -0.19, "spin–orbit": 0.0}, "dissociation_energy_of_Mo(OH)2⁺_into_these_in_ωB97M-V_eV": 10.18}, {"dissociative attachment": "e⁻ + Mo(OH)2 → Mo(OH)⁻ + OH", "eV": {"ωB97M-V": 3.53, "PBE0-D3(BJ)": 3.65, "r²SCAN-D4": 3.7, "B2GP-PLYP-D3(BJ)": 3.69, "CCSD(T)": 3.53}, "agreement": "They agree on its sign, and span 0.17 eV (5% of ωB97M-V's).", "of_which_eV": {"zero-point": -0.15, "spin–orbit": 0.0}, "dissociation_energy_of_Mo(OH)2⁻_into_these_in_ωB97M-V_eV": 4.37}, {"dissociative attachment": "e⁻ + Mo(OH)2 → Mo(OH) + OH⁻", "eV": {"ωB97M-V": 2.56, "PBE0-D3(BJ)": 2.58, "r²SCAN-D4": 2.58, "B2GP-PLYP-D3(BJ)": 2.6, "CCSD(T)": 2.55}, "agreement": "They agree on its sign, and span 0.05 eV (2% of ωB97M-V's).", "of_which_eV": {"zero-point": -0.14, "spin–orbit": 0.0}, "dissociation_energy_of_Mo(OH)2⁻_into_these_in_ωB97M-V_eV": 3.4}, {"ion pair": "e⁻ + Mo(OH)2 → Mo(OH)⁺ + OH⁻ + e⁻", "eV": {"ωB97M-V": 9.96, "PBE0-D3(BJ)": 10.15, "r²SCAN-D4": 10.34, "B2GP-PLYP-D3(BJ)": 10.06, "CCSD(T)": 10.13}, "agreement": "They agree on its sign, and span 0.38 eV (4% of ωB97M-V's).", "of_which_eV": {"zero-point": -0.14, "spin–orbit": -0.01}}]}], "notes": ["In ωB97M-V the lowest dissociative ionisation here is e⁻ + Mo(OH)2 → Mo(OH)⁺ + OH + 2 e⁻, at 11.66 eV. It's the lowest in the other methods too.", "In ωB97M-V the lowest dissociative attachment here is e⁻ + Mo(OH)2 → Mo(OH) + OH⁻, at 2.56 eV. It's the lowest in the other methods too."]}, "structures": [{"species": "Mo(OH)2", "spin": "quintet", "⟨S²⟩_in_ωB97M-V": 6.01, "spins_relaxed": ["singlet", "triplet", "quintet"], "electronic_energies_of_other_low_spins_over_this_one_eV": {"triplet": {"ωB97M-V": 0.27, "PBE0-D3(BJ)": 0.68, "r²SCAN-D4": 0.71, "B2GP-PLYP-D3(BJ)": 0.37}, "singlet": {"ωB97M-V": 0.68, "PBE0-D3(BJ)": 0.94, "r²SCAN-D4": 0.84, "B2GP-PLYP-D3(BJ)": 0.67, "note": "This is a mixture of spins (⟨S²⟩ is 1.00 in ωB97M-V), so the pure singlet's gap may differ much."}}, "starts_relaxed": {"by the learned potential": 102, "by DFT": 15}, "in_ωB97X-D3(BJ)": {"parts": [{"part": "Mo", "count": 1, "Hirshfeld_charge_e": 0.5, "Hirshfeld_spin": 3.78}, {"part": "OH", "count": 2, "distances_Å": {"Mo–O": 1.909}, "Hirshfeld_charge_e": -0.25, "Hirshfeld_spin": 0.11}], "angles_degrees": {"O–Mo–O": [138]}, "zero_point_energy_eV": 0.7, "harmonic_wavenumbers_cm⁻¹": "129 375 396 624 647 667 678 3883 3886", "atoms_Å": "Mo 0.000 0.000 0.000; O -1.354 -1.346 -0.036; H -1.193 -2.292 -0.077; O 1.084 0.875 1.305; H 1.923 0.546 1.638"}}, {"species": "Mo(OH)2⁺", "spin": "quartet", "⟨S²⟩_in_ωB97M-V": 3.76, "spins_relaxed": ["doublet", "quartet"], "electronic_energies_of_other_low_spins_over_this_one_eV": {"doublet": {"ωB97M-V": 0.41, "PBE0-D3(BJ)": 0.57, "r²SCAN-D4": 0.58, "B2GP-PLYP-D3(BJ)": 0.53, "note": "This is a mixture of spins (⟨S²⟩ is 1.33 in ωB97M-V), so the pure doublet's gap may differ much."}}, "starts_relaxed": {"by the learned potential": 48, "by DFT": 10}, "in_ωB97X-D3(BJ)": {"parts": [{"part": "Mo", "count": 1, "Hirshfeld_charge_e": 1.03, "Hirshfeld_spin": 2.95}, {"part": "OH", "count": 2, "distances_Å": {"Mo–O": 1.794}, "Hirshfeld_charge_e": -0.02, "Hirshfeld_spin": 0.02}], "angles_degrees": {"O–Mo–O": [154]}, "zero_point_energy_eV": 0.73, "harmonic_wavenumbers_cm⁻¹": "118 522 583 595 613 831 862 3816 3830", "atoms_Å": "Mo 0.000 0.000 0.000; O -1.221 -1.284 -0.279; H -1.785 -2.044 -0.083; O 1.203 0.904 0.977; H 1.742 1.141 1.743"}}, {"species": "Mo(OH)2⁻", "spin": "quartet", "⟨S²⟩_in_ωB97M-V": 3.83, "spins_relaxed": ["doublet", "quartet", "sextet"], "electronic_energies_of_other_low_spins_over_this_one_eV": {"sextet": {"ωB97M-V": 0.37, "PBE0-D3(BJ)": 0.07, "r²SCAN-D4": 0.04, "B2GP-PLYP-D3(BJ)": 0.22}}, "starts_relaxed": {"by the learned potential": 66, "by DFT": 15}, "in_ωB97X-D3(BJ)": {"parts": [{"part": "Mo", "count": 1, "Hirshfeld_charge_e": -0.24, "Hirshfeld_spin": 2.89}, {"part": "OH", "count": 2, "distances_Å": {"Mo–O": 1.958}, "Hirshfeld_charge_e": -0.38, "Hirshfeld_spin": 0.05}], "angles_degrees": {"O–Mo–O": [150]}, "zero_point_energy_eV": 0.675, "harmonic_wavenumbers_cm⁻¹": "87 309 412 584 588 617 630 3828 3831", "atoms_Å": "Mo 0.000 0.000 0.000; O -1.501 -1.244 -0.175; H -1.239 -2.169 -0.108; O 1.108 1.184 1.096; H 1.909 0.762 1.426"}}], "notes_on_the_results": {"doubts": ["In the reference determinant of B2GP-PLYP-D3(BJ), Mo(OH)2⁻ is a mixture of spins (⟨S²⟩ is 4.06, against 3.75 for a pure quartet), which makes B2GP-PLYP-D3(BJ) less sure.", "In the reference determinant of B2GP-PLYP-D3(BJ), Mo(OH)2⁻ at the neutral's structure is a mixture of spins (⟨S²⟩ is 4.15, against 3.75 for a pure quartet), which makes B2GP-PLYP-D3(BJ) less sure."]}, "run_times": ["search over shapes, conformers and spins, with the learned potential OrbMol-v2, 2 runs (3 to 5 atoms): 14 to 41 s each on 4 vCPUs (AMD EPYC).", "ωB97X-D3(BJ) relaxations of a neutral species, with its vibrations, and its single points in four functionals and with spin–orbit coupling, and its ions at that structure, its Hartree–Fock orbitals and its dipole in small fields, in PySCF, 3 runs (2 to 5 atoms): 21 to 809 s each on 4 vCPUs (AMD EPYC).", "CCSD(T) in a quadruple-zeta basis, in PySCF, 9 runs (3 to 5 atoms): 58 to 569 s each on 8 vCPUs (AMD EPYC, Intel Xeon).", "search over the ions' shapes, conformers and spins, with the learned potential OrbMol-v2, 2 runs (3 to 5 atoms): 19 to 52 s each on 4 vCPUs (AMD EPYC).", "ωB97X-D3(BJ) relaxations of a cation, with its vibrations, and its single points in four functionals and with spin–orbit coupling, in PySCF, 3 runs (2 to 5 atoms): 16 to 587 s each on 4 vCPUs (AMD EPYC, Intel Xeon).", "ωB97X-D3(BJ) relaxations of an anion, with its vibrations, and its single points in four functionals and with spin–orbit coupling, in PySCF, 3 runs (2 to 5 atoms): 16 to 669 s each on 4 vCPUs (AMD EPYC, Intel Xeon).", "CCSD(T) in a quadruple-zeta basis, in PySCF, 3 runs (2 atoms): 8 s each on 4 vCPUs (AMD EPYC)."]}